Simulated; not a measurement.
{"formula": "HfFe4P2", "space_group": "P4_2/mnm", "property": "relaxed structure and formation energy", "method": {"name": "r²SCAN", "program": "dft", "known_error": "On magnetic metals in our tests, it missed measured formation enthalpies by 0.08 eV per atom and volumes by 2% on average. Its competing phases and elements may have used any of our builds. Put on one zero, their energies agreed within 0.13 meV per atom in nine of ten, but about one magnetic run in fifty ended in another state."}, "notes": ["A learned potential took the relaxation's first steps, and DFT finished it. No distortion of lower symmetry was looked for, except any that an order of spins or orbitals brings, so the crystal may be unstable against one.", "The values with spin–orbit coupling rest on a further run, with no atom moved and the spins started along c. All the others leave it out.", "The hull is built from a list of measured and predicted phases of these elements, in the same method. Most of those were relaxed by a learned potential and then loosely by DFT, which in a few left the potential's cell as it was.", "In our tests the cohesive energies of 22 transition metals missed by 0.4 eV per atom on average, and a compound carries its elements' errors in proportion.", "The states at the Fermi level are averaged over about 0.1 eV.", "The formation energy is relative to hcp Hf, ferromagnetic bcc Fe and black P (measured enthalpies usually start from red P or else from white P, which lies higher).", "Our list of phases has no other structure of this formula, so none was compared.", "r²SCAN puts the magnetic metals Cr, Fe and Co too low in energy beside many of their compounds, so one that has been made can seem unstable, most of all where that element is among its competing phases. In our tests, the formation energies of CoSb, Co₂P, Zr₂Co, HfCo₂, FeGe, FeSi and Cr₃Si lay about 0.1 to 0.2 eV per atom above measured ones, but those of Pt's alloys with Cr or Fe (CrPt₃, FePt, FePt₃ and Fe₃Pt) lay about as far below.", "r²SCAN can give a metal moments that are too large, or that the real one lacks, and can choose the wrong order."], "structure": {"cell": {"a": 6.994, "c": 3.621}, "sites": [["Hf", "2a", 0, 0, 0], ["Fe", "8i", 0.1609, 0.5897, 0], ["P", "4f", 0.2899, 0.2899, 0]], "relaxed_in": "r²SCAN", "before_relaxation": {"source": "a calculated one, made by putting other elements into a structure from the Materials Project or the Crystallography Open Database and relaxing it with the learned potential PET-OMat", "space_group": "P4_2/mnm", "cell": {"a": 6.837, "c": 3.589}, "sites": [["Hf", "2a", 0, 0, 0], ["Fe", "8i", 0.159, 0.5823, 0], ["P", "4f", 0.2804, 0.2804, 0]]}}, "values": {"formation_energy_eV_per_atom": -0.569, "energy_above_hull_meV_per_atom": 7, "cohesive_energy_eV_per_atom": 5.11, "band_gap_eV": 0.0, "states_at_fermi_level_per_eV_per_atom": 0.56, "unenhanced_sommerfeld_coefficient_mJ_per_K2_per_mol_of_atoms": 1.31, "density_g_per_cm3": 8.7, "volume_Å3_per_atom": 12.65, "magnetic_order": "ferromagnetic", "kind_of_order_is_decided_in_this_method": true, "net_moment_μB_per_formula_unit": 9.2, "formation_energy_with_spin_orbit_eV_per_atom": -0.568, "band_gap_with_spin_orbit_eV": 0.0, "states_at_fermi_level_with_spin_orbit_per_eV_per_atom": 0.57, "dimensions_of_bonding": 3, "is_polar": false, "nearest_neighbours_Å": {"Fe–P": 2.28, "Hf–P": 2.76}, "neighbours": {"Hf": "6 P (4 at 2.76 and 2 at 2.87 Å), 12 Fe (8 at 3.05 and 4 at 3.08 Å) and 2 Hf at 3.62 Å [HfP₆ octahedron, angles 82 to 98°]", "Fe": "3 P (1 at 2.28 and 2 at 2.31 Å), 6 Fe (1 at 2.47, 4 at 2.57 and 1 at 2.58 Å) and 3 Hf (2 at 3.05 and 1 at 3.08 Å)", "P": "6 Fe (2 at 2.28 and 4 at 2.31 Å) and 3 Hf (2 at 2.76 and 1 at 2.87 Å)"}, "lowest_mixture_of_other_formulas": [{"formula": "HfFe5P3", "space_group": "P2_1/m", "share_of_atoms": 0.643, "formation_energy_eV_per_atom": -0.572, "structure_is_by_analogy": true}, {"formula": "HfFeP", "space_group": "P-62m", "share_of_atoms": 0.214, "formation_energy_eV_per_atom": -0.975, "structure_is_by_analogy": true}, {"formula": "Fe", "share_of_atoms": 0.143}], "energy_above_that_mixture_meV_per_atom": 7}, "notes_on_the_results": {"notes": ["Through its 6 P, Hf shares edges with 2 Hf and 12 Fe, and corners with 8 Hf (Hf–P–Hf 139°) and 12 Fe. Through its 3 P, Fe shares edges with 3 Hf and 1 Fe, and corners with 3 Hf and 13 Fe (Fe–P–Fe 68 to 142°).", "The relaxed crystal is itself among the listed phases, one built by analogy with a form of HfNi₄P₂."]}, "run_times": {"relaxation_and_ground_state": ["The learned potential PET-OMat, first guess at the structure, which DFT may not use (14 atoms): 10 s on 4 vCPUs (AMD EPYC).", "r²SCAN single point, 4 runs (spin-polarised): from 15 s (14 atoms, 72 k-points) to 3.2 min (56 atoms, 4×4×4 k-mesh, light settings) on 4 vCPUs, summing to 4.7 min.", "r²SCAN relaxation, 2 runs (spin-polarised): 47 s (14 atoms, 224 k-points, 9 steps) and 4.5 min (28 atoms, 108 k-points, 7 steps) on 4 vCPUs (Intel Xeon).", "r²SCAN relaxation (56 atoms, 75 k-points, spin-polarised, 7 steps): 10 s on one H100 GPU.", "r²SCAN single point, 4 runs (14 atoms): from 14 s (252 k-points, light settings) to 41 s (320 k-points, spin-polarised, light settings) on 4 vCPUs (AMD EPYC), summing to 92 s.", "r²SCAN single point, 16 runs (spin-polarised): from 9 s (14 atoms, 252 k-points, light settings) to 36 s (28 atoms, 160 k-points, light settings) on 16 vCPUs (AMD EPYC), summing to 5.6 min.", "r²SCAN relaxation, 5 runs (spin-polarised): from 14 s (14 atoms, 275 k-points, 2 steps) to 56 s (28 atoms, 5×5×5 k-mesh, 5 steps) on 16 vCPUs (AMD EPYC), summing to 2.0 min.", "r²SCAN single point with band energies (14 atoms, 504 k-points, bands at 138 k-points, spin-polarised): 3 s on one H100 GPU.", "r²SCAN single point with density of states (14 atoms, 108 k-points, 864-point k-mesh for the density of states, spin-polarised): 9 s on 16 vCPUs (Intel Xeon 6975P-C).", "r²SCAN+SOC single point with density of states (14 atoms, 108 k-points, 864-point k-mesh for the density of states): 9.5 min on 4 vCPUs (Intel Xeon 6975P-C).", "Together these used 3.5 vCPU-hours and 13 s of an H100."]}}